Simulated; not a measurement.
{"series": "On CoF₂(110), one Co atom takes one acac after another", "what_changes": "their number", "about": "These values are gathered from the members' own records, and the series may have further members that aren't given here. A pair of members is compared in the methods that have both. The methods disagree on it if two put it in opposite orders, each by more than any stated margin, and it's otherwise too close to tell if one is within that margin. Signs are counted likewise. A percentage is null where the mean size is within the margin. Agreement between methods doesn't show that they're right.", "quantities": [{"quantity": "the energy to take up the last ligand from its acid, in eV", "methods_and_checks": ["A model of a step in thermal atomic layer etching. Materials and reagents are varied systematically, so this pair needn't be a known or workable etch. Each value is the energy of its equation's right side less the left, so a large positive one is a very unfavourable step. What isn't in square brackets is a gas. Each gas is the one written molecule, though some would condense or form dimers, as those of Al and Ga do strongly. Plane-wave PAW DFT, with no zero-point terms. Learned potentials proposed the structures, r²SCAN+rVV10 converged them, and any other method is a single point on those. RPBE has no dispersion term, so can put a state that dispersion binds, as it does a large adsorbed molecule, far too high. This sort missed our check against the temperatures at which chlorosilanes and TiCl₄ begin to etch fluoride powders, which tests only an order. Over 17 cases, the energy of an atom's whole removal from one flat face in r²SCAN+rVV10 put 28 of 38 like pairs (74%) in the measured order, where the mark was 75% and chance gives 50%. Those cases rest on seven slabs, and no other ligand or sort of surface was tested. With two or more ligands on the atom, one search alone can miss a far lower form. "], "members": [{"member": "1", "note": "[surface] + Hacac → [Co with 1 acac] + HF. acac is acetylacetonate. HSE06-D3(BJ), RPBE and rev-vdW-DF2 are less sure here.", "r²SCAN+rVV10": -0.66, "HSE06-D3(BJ)": -0.56, "rev-vdW-DF2": -0.63, "RPBE": 0.22}, {"member": "2", "note": "[Co with 1 acac] + Hacac → [Co with 2 acac] + HF. With 2 acac, a form with a ligand on a neighbouring atom may lie lower. With 2 acac, 1 of the surface's own F has gone to a new site, and that state's energy includes this, on which the methods can differ much. acac is acetylacetonate. HSE06-D3(BJ), RPBE and rev-vdW-DF2 are less sure here.", "r²SCAN+rVV10": -0.27, "HSE06-D3(BJ)": -0.05, "rev-vdW-DF2": -0.18, "RPBE": 1.3}], "agreement": {"margin": 0.03, "all methods but RPBE": {"on_each_member's_sign": {"agree": 2, "disagree": 0}, "on_each_pair's_order": {"agree": 1, "disagree": 0}}, "all methods": {"on_each_member's_sign": {"agree": 0, "disagree": 2}, "on_each_pair's_order": {"agree": 1, "disagree": 0}}, "HSE06-D3(BJ) against r²SCAN+rVV10": {"on_each_member's_sign": {"agree": 2, "disagree": 0}, "on_each_pair's_order": {"agree": 1, "disagree": 0}, "mean_difference": 0.16, "mean_absolute_difference_as_percent_of_the_mean_size": 34.4, "mean_absolute_difference_in_changes_between_members_as_percent_of_their_mean_size": 30.8}, "rev-vdW-DF2 against r²SCAN+rVV10": {"on_each_member's_sign": {"agree": 2, "disagree": 0}, "on_each_pair's_order": {"agree": 1, "disagree": 0}, "mean_difference": 0.06, "mean_absolute_difference_as_percent_of_the_mean_size": 12.9, "mean_absolute_difference_in_changes_between_members_as_percent_of_their_mean_size": 15.4}, "RPBE against r²SCAN+rVV10": {"on_each_member's_sign": {"agree": 0, "disagree": 2}, "on_each_pair's_order": {"agree": 1, "disagree": 0}, "mean_difference": 1.23, "mean_absolute_difference_as_percent_of_the_mean_size": 263.4, "mean_absolute_difference_in_changes_between_members_as_percent_of_their_mean_size": 176.9}}}, {"quantity": "the energy for the atom to leave with its ligands, in eV", "methods_and_checks": ["A model of a step in thermal atomic layer etching. Materials and reagents are varied systematically, so this pair needn't be a known or workable etch. Each value is the energy of its equation's right side less the left, so a large positive one is a very unfavourable step. What isn't in square brackets is a gas. Each gas is the one written molecule, though some would condense or form dimers, as those of Al and Ga do strongly. Plane-wave PAW DFT, with no zero-point terms. Learned potentials proposed the structures, r²SCAN+rVV10 converged them, and any other method is a single point on those. RPBE has no dispersion term, so can put a state that dispersion binds, as it does a large adsorbed molecule, far too high. This sort missed our check against the temperatures at which chlorosilanes and TiCl₄ begin to etch fluoride powders, which tests only an order. Over 17 cases, the energy of an atom's whole removal from one flat face in r²SCAN+rVV10 put 28 of 38 like pairs (74%) in the measured order, where the mark was 75% and chance gives 50%. Those cases rest on seven slabs, and no other ligand or sort of surface was tested. With two or more ligands on the atom, one search alone can miss a far lower form. "], "members": [{"member": "1", "note": "[Co with 1 acac] → [vacancy] + CoF(acac). In r²SCAN+rVV10 the vacancy can heal by 0.5 eV. HSE06-D3(BJ), RPBE and rev-vdW-DF2 are less sure here.", "r²SCAN+rVV10": 4.27, "HSE06-D3(BJ)": 3.95, "rev-vdW-DF2": 3.09, "RPBE": 1.09}, {"member": "2", "note": "[Co with 2 acac] → [vacancy] + Co(acac)₂. With 2 acac, a form with a ligand on a neighbouring atom may lie lower. With 2 acac, 1 of the surface's own F has gone to a new site, and that state's energy includes this, on which the methods can differ much. In r²SCAN+rVV10 another spin of Co(acac)₂ lies within 0.3 eV, which the other methods didn't calculate and may prefer. In r²SCAN+rVV10 the vacancy can heal by 0.5 eV. HSE06-D3(BJ), RPBE and rev-vdW-DF2 are less sure here.", "r²SCAN+rVV10": 3.79, "HSE06-D3(BJ)": 3.23, "rev-vdW-DF2": 2.75, "RPBE": -0.62}], "agreement": {"margin": 0.03, "all methods but RPBE": {"on_each_member's_sign": {"agree": 2, "disagree": 0}, "on_each_pair's_order": {"agree": 1, "disagree": 0}}, "all methods": {"on_each_member's_sign": {"agree": 1, "disagree": 1}, "on_each_pair's_order": {"agree": 1, "disagree": 0}}, "HSE06-D3(BJ) against r²SCAN+rVV10": {"on_each_member's_sign": {"agree": 2, "disagree": 0}, "on_each_pair's_order": {"agree": 1, "disagree": 0}, "mean_difference": -0.44, "mean_absolute_difference_as_percent_of_the_mean_size": 10.9, "mean_absolute_difference_in_changes_between_members_as_percent_of_their_mean_size": 50.0}, "rev-vdW-DF2 against r²SCAN+rVV10": {"on_each_member's_sign": {"agree": 2, "disagree": 0}, "on_each_pair's_order": {"agree": 1, "disagree": 0}, "mean_difference": -1.11, "mean_absolute_difference_as_percent_of_the_mean_size": 27.5, "mean_absolute_difference_in_changes_between_members_as_percent_of_their_mean_size": 29.2}, "RPBE against r²SCAN+rVV10": {"on_each_member's_sign": {"agree": 1, "disagree": 1}, "on_each_pair's_order": {"agree": 1, "disagree": 0}, "mean_difference": -3.79, "mean_absolute_difference_as_percent_of_the_mean_size": 94.2, "mean_absolute_difference_in_changes_between_members_as_percent_of_their_mean_size": 256.3}}}, {"quantity": "the energy of the whole removal from this site, in eV", "methods_and_checks": ["A model of a step in thermal atomic layer etching. Materials and reagents are varied systematically, so this pair needn't be a known or workable etch. Each value is the energy of its equation's right side less the left, so a large positive one is a very unfavourable step. What isn't in square brackets is a gas. Each gas is the one written molecule, though some would condense or form dimers, as those of Al and Ga do strongly. Plane-wave PAW DFT, with no zero-point terms. Learned potentials proposed the structures, r²SCAN+rVV10 converged them, and any other method is a single point on those. RPBE has no dispersion term, so can put a state that dispersion binds, as it does a large adsorbed molecule, far too high. This sort missed our check against the temperatures at which chlorosilanes and TiCl₄ begin to etch fluoride powders, which tests only an order. Over 17 cases, the energy of an atom's whole removal from one flat face in r²SCAN+rVV10 put 28 of 38 like pairs (74%) in the measured order, where the mark was 75% and chance gives 50%. Those cases rest on seven slabs, and no other ligand or sort of surface was tested. With two or more ligands on the atom, one search alone can miss a far lower form. "], "members": [{"member": "1", "note": "[surface] + Hacac → [vacancy] + CoF(acac) + HF. In r²SCAN+rVV10 the vacancy can heal by 0.5 eV. HSE06-D3(BJ), RPBE and rev-vdW-DF2 are less sure here.", "r²SCAN+rVV10": 3.61, "HSE06-D3(BJ)": 3.4, "rev-vdW-DF2": 2.47, "RPBE": 1.31}, {"member": "2", "note": "[surface] + 2 Hacac → [vacancy] + Co(acac)₂ + 2 HF. In r²SCAN+rVV10 another spin of Co(acac)₂ lies within 0.3 eV, which the other methods didn't calculate and may prefer. In r²SCAN+rVV10 the vacancy can heal by 0.5 eV. HSE06-D3(BJ), RPBE and rev-vdW-DF2 are less sure here.", "r²SCAN+rVV10": 2.86, "HSE06-D3(BJ)": 2.63, "rev-vdW-DF2": 1.94, "RPBE": 0.9}], "agreement": {"margin": 0.03, "all methods but RPBE": {"on_each_member's_sign": {"agree": 2, "disagree": 0}, "on_each_pair's_order": {"agree": 1, "disagree": 0}}, "all methods": {"on_each_member's_sign": {"agree": 2, "disagree": 0}, "on_each_pair's_order": {"agree": 1, "disagree": 0}}, "HSE06-D3(BJ) against r²SCAN+rVV10": {"on_each_member's_sign": {"agree": 2, "disagree": 0}, "on_each_pair's_order": {"agree": 1, "disagree": 0}, "mean_difference": -0.22, "mean_absolute_difference_as_percent_of_the_mean_size": 6.8, "mean_absolute_difference_in_changes_between_members_as_percent_of_their_mean_size": 2.7}, "rev-vdW-DF2 against r²SCAN+rVV10": {"on_each_member's_sign": {"agree": 2, "disagree": 0}, "on_each_pair's_order": {"agree": 1, "disagree": 0}, "mean_difference": -1.03, "mean_absolute_difference_as_percent_of_the_mean_size": 31.8, "mean_absolute_difference_in_changes_between_members_as_percent_of_their_mean_size": 29.3}, "RPBE against r²SCAN+rVV10": {"on_each_member's_sign": {"agree": 2, "disagree": 0}, "on_each_pair's_order": {"agree": 1, "disagree": 0}, "mean_difference": -2.13, "mean_absolute_difference_as_percent_of_the_mean_size": 65.8, "mean_absolute_difference_in_changes_between_members_as_percent_of_their_mean_size": 45.3}}}, {"quantity": "the energy of the whole removal from the bulk crystal, in eV", "methods_and_checks": ["A model of a step in thermal atomic layer etching. Materials and reagents are varied systematically, so this pair needn't be a known or workable etch. Each value is the energy of its equation's right side less the left, so a large positive one is a very unfavourable step. What isn't in square brackets is a gas. Each gas is the one written molecule, though some would condense or form dimers, as those of Al and Ga do strongly. Plane-wave PAW DFT, with no zero-point terms. Learned potentials proposed the structures, r²SCAN+rVV10 converged them, and any other method is a single point on those. RPBE has no dispersion term, so can put a state that dispersion binds, as it does a large adsorbed molecule, far too high. This sort missed our check against the temperatures at which chlorosilanes and TiCl₄ begin to etch fluoride powders, which tests only an order. Over 17 cases, the energy of an atom's whole removal from one flat face in r²SCAN+rVV10 put 28 of 38 like pairs (74%) in the measured order, where the mark was 75% and chance gives 50%. Those cases rest on seven slabs, and no other ligand or sort of surface was tested. With two or more ligands on the atom, one search alone can miss a far lower form. "], "members": [{"member": "1", "note": "[Co's share of the crystal] + Hacac → CoF(acac) + HF.", "r²SCAN+rVV10": 2.36, "HSE06-D3(BJ)": 2.25, "rev-vdW-DF2": 1.59, "RPBE": 0.87}, {"member": "2", "note": "[Co's share of the crystal] + 2 Hacac → Co(acac)₂ + 2 HF. In r²SCAN+rVV10 another spin of Co(acac)₂ lies within 0.3 eV, which the other methods didn't calculate and may prefer.", "r²SCAN+rVV10": 1.62, "HSE06-D3(BJ)": 1.48, "rev-vdW-DF2": 1.07, "RPBE": 0.46}], "agreement": {"margin": 0.03, "all methods but RPBE": {"on_each_member's_sign": {"agree": 2, "disagree": 0}, "on_each_pair's_order": {"agree": 1, "disagree": 0}}, "all methods": {"on_each_member's_sign": {"agree": 2, "disagree": 0}, "on_each_pair's_order": {"agree": 1, "disagree": 0}}, "HSE06-D3(BJ) against r²SCAN+rVV10": {"on_each_member's_sign": {"agree": 2, "disagree": 0}, "on_each_pair's_order": {"agree": 1, "disagree": 0}, "mean_difference": -0.125, "mean_absolute_difference_as_percent_of_the_mean_size": 6.3, "mean_absolute_difference_in_changes_between_members_as_percent_of_their_mean_size": 4.1}, "rev-vdW-DF2 against r²SCAN+rVV10": {"on_each_member's_sign": {"agree": 2, "disagree": 0}, "on_each_pair's_order": {"agree": 1, "disagree": 0}, "mean_difference": -0.66, "mean_absolute_difference_as_percent_of_the_mean_size": 33.2, "mean_absolute_difference_in_changes_between_members_as_percent_of_their_mean_size": 29.7}, "RPBE against r²SCAN+rVV10": {"on_each_member's_sign": {"agree": 2, "disagree": 0}, "on_each_pair's_order": {"agree": 1, "disagree": 0}, "mean_difference": -1.32, "mean_absolute_difference_as_percent_of_the_mean_size": 66.6, "mean_absolute_difference_in_changes_between_members_as_percent_of_their_mean_size": 44.6}}}, {"quantity": "the energy to take up the last ligand from another reagent, in eV", "methods_and_checks": ["A model of a step in thermal atomic layer etching. Materials and reagents are varied systematically, so this pair needn't be a known or workable etch. Each value is the energy of its equation's right side less the left, so a large positive one is a very unfavourable step. What isn't in square brackets is a gas. Each gas is the one written molecule, though some would condense or form dimers, as those of Al and Ga do strongly. Plane-wave PAW DFT, with no zero-point terms. Learned potentials proposed the structures, r²SCAN+rVV10 converged them, and any other method is a single point on those. RPBE has no dispersion term, so can put a state that dispersion binds, as it does a large adsorbed molecule, far too high. This sort missed our check against the temperatures at which chlorosilanes and TiCl₄ begin to etch fluoride powders, which tests only an order. Over 17 cases, the energy of an atom's whole removal from one flat face in r²SCAN+rVV10 put 28 of 38 like pairs (74%) in the measured order, where the mark was 75% and chance gives 50%. Those cases rest on seven slabs, and no other ligand or sort of surface was tested. With two or more ligands on the atom, one search alone can miss a far lower form. "], "members": [{"member": "1", "note": "[surface] + Sn(acac)₂ → [Co with 1 acac] + SnF(acac). HSE06-D3(BJ), RPBE and rev-vdW-DF2 are less sure here.", "r²SCAN+rVV10": -0.89, "HSE06-D3(BJ)": -0.78, "rev-vdW-DF2": -0.89, "RPBE": -0.34}, {"member": "2", "note": "[Co with 1 acac] + Sn(acac)₂ → [Co with 2 acac] + SnF(acac). With 2 acac, a form with a ligand on a neighbouring atom may lie lower. With 2 acac, 1 of the surface's own F has gone to a new site, and that state's energy includes this, on which the methods can differ much. HSE06-D3(BJ), RPBE and rev-vdW-DF2 are less sure here.", "r²SCAN+rVV10": -0.5, "HSE06-D3(BJ)": -0.28, "rev-vdW-DF2": -0.44, "RPBE": 0.73}], "agreement": {"margin": 0.03, "all methods but RPBE": {"on_each_member's_sign": {"agree": 2, "disagree": 0}, "on_each_pair's_order": {"agree": 1, "disagree": 0}}, "all methods": {"on_each_member's_sign": {"agree": 1, "disagree": 1}, "on_each_pair's_order": {"agree": 1, "disagree": 0}}, "HSE06-D3(BJ) against r²SCAN+rVV10": {"on_each_member's_sign": {"agree": 2, "disagree": 0}, "on_each_pair's_order": {"agree": 1, "disagree": 0}, "mean_difference": 0.165, "mean_absolute_difference_as_percent_of_the_mean_size": 23.7, "mean_absolute_difference_in_changes_between_members_as_percent_of_their_mean_size": 28.2}, "rev-vdW-DF2 against r²SCAN+rVV10": {"on_each_member's_sign": {"agree": 2, "disagree": 0}, "on_each_pair's_order": {"agree": 1, "disagree": 0}, "mean_difference": 0.03, "mean_absolute_difference_as_percent_of_the_mean_size": 4.3, "mean_absolute_difference_in_changes_between_members_as_percent_of_their_mean_size": 15.4}, "RPBE against r²SCAN+rVV10": {"on_each_member's_sign": {"agree": 1, "disagree": 1}, "on_each_pair's_order": {"agree": 1, "disagree": 0}, "mean_difference": 0.89, "mean_absolute_difference_as_percent_of_the_mean_size": 128.1, "mean_absolute_difference_in_changes_between_members_as_percent_of_their_mean_size": 174.4}}}, {"quantity": "the energy of the whole removal from this site by that reagent, in eV", "methods_and_checks": ["A model of a step in thermal atomic layer etching. Materials and reagents are varied systematically, so this pair needn't be a known or workable etch. Each value is the energy of its equation's right side less the left, so a large positive one is a very unfavourable step. What isn't in square brackets is a gas. Each gas is the one written molecule, though some would condense or form dimers, as those of Al and Ga do strongly. Plane-wave PAW DFT, with no zero-point terms. Learned potentials proposed the structures, r²SCAN+rVV10 converged them, and any other method is a single point on those. RPBE has no dispersion term, so can put a state that dispersion binds, as it does a large adsorbed molecule, far too high. This sort missed our check against the temperatures at which chlorosilanes and TiCl₄ begin to etch fluoride powders, which tests only an order. Over 17 cases, the energy of an atom's whole removal from one flat face in r²SCAN+rVV10 put 28 of 38 like pairs (74%) in the measured order, where the mark was 75% and chance gives 50%. Those cases rest on seven slabs, and no other ligand or sort of surface was tested. With two or more ligands on the atom, one search alone can miss a far lower form. "], "members": [{"member": "1", "note": "[surface] + Sn(acac)₂ → [vacancy] + CoF(acac) + SnF(acac). In r²SCAN+rVV10 the vacancy can heal by 0.5 eV. HSE06-D3(BJ), RPBE and rev-vdW-DF2 are less sure here.", "r²SCAN+rVV10": 3.38, "HSE06-D3(BJ)": 3.17, "rev-vdW-DF2": 2.21, "RPBE": 0.75}, {"member": "2", "note": "[surface] + 2 Sn(acac)₂ → [vacancy] + Co(acac)₂ + 2 SnF(acac). In r²SCAN+rVV10 another spin of Co(acac)₂ lies within 0.3 eV, which the other methods didn't calculate and may prefer. In r²SCAN+rVV10 the vacancy can heal by 0.5 eV. HSE06-D3(BJ), RPBE and rev-vdW-DF2 are less sure here.", "r²SCAN+rVV10": 2.4, "HSE06-D3(BJ)": 2.17, "rev-vdW-DF2": 1.42, "RPBE": -0.23}], "agreement": {"margin": 0.03, "all methods but RPBE": {"on_each_member's_sign": {"agree": 2, "disagree": 0}, "on_each_pair's_order": {"agree": 1, "disagree": 0}}, "all methods": {"on_each_member's_sign": {"agree": 1, "disagree": 1}, "on_each_pair's_order": {"agree": 1, "disagree": 0}}, "HSE06-D3(BJ) against r²SCAN+rVV10": {"on_each_member's_sign": {"agree": 2, "disagree": 0}, "on_each_pair's_order": {"agree": 1, "disagree": 0}, "mean_difference": -0.22, "mean_absolute_difference_as_percent_of_the_mean_size": 7.6, "mean_absolute_difference_in_changes_between_members_as_percent_of_their_mean_size": 2.0}, "rev-vdW-DF2 against r²SCAN+rVV10": {"on_each_member's_sign": {"agree": 2, "disagree": 0}, "on_each_pair's_order": {"agree": 1, "disagree": 0}, "mean_difference": -1.07, "mean_absolute_difference_as_percent_of_the_mean_size": 37.2, "mean_absolute_difference_in_changes_between_members_as_percent_of_their_mean_size": 19.4}, "RPBE against r²SCAN+rVV10": {"on_each_member's_sign": {"agree": 1, "disagree": 1}, "on_each_pair's_order": {"agree": 1, "disagree": 0}, "mean_difference": -2.63, "mean_absolute_difference_as_percent_of_the_mean_size": 91.0, "mean_absolute_difference_in_changes_between_members_as_percent_of_their_mean_size": 0.0}}}]}